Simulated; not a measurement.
{"series": "Core levels after a step on Ir(111), with a quarter layer of O in fcc hollows (2×2): RuL₂ dissociates at its bond to L", "what_changes": "the ligand L", "about": "These values are gathered from the members' own records, and the series may have further members that aren't given here. A pair of members is compared in the methods that have both. The methods disagree on it if two put it in opposite orders, each by more than any stated margin, and it's otherwise too close to tell if one is within that margin. Signs are counted likewise. A percentage is null where the mean size is within the margin. Agreement between methods doesn't show that they're right.", "quantities": [{"quantity": "Ru 3d5/2 binding energy from the Fermi level, in eV", "methods_and_checks": ["Plane-wave PAW DFT in VASP 6.6.1, as the difference of total energies with and without a core hole, corrected on a surface for the hole's periodic images. Each functional takes the same structure, which r²SCAN+rVV10 in our DFT code relaxed, mostly from a learned potential's proposal. Each element's binding energies are tied to one measured line, so the functionals' agreement on their size shows little, and it's their changes between members that test them. The runs have a frozen core, and on our test molecules r²SCAN's 2p shifts of Al, Si, P and S were on average 6 to 7% larger than all-electron PySCF's, by up to 0.6 eV, and some metals' were off by as large a share or more. A small shift whose initial- and final-state parts nearly cancel can be off by a larger one. A member with unlike atoms of an element gives the sort that its note names. Unless the quantity names an element, that atom can be of another element from one member to the next, as the one that binds comes first. Outside metals each face has its own zero, its vacuum level, so a change of binding energy between faces includes that of their potentials, and spectra wouldn't show it as it stands. Members can differ in their site and coverage, and their own records have the known errors."], "members": [{"member": "Cp", "note": "3d5/2 of Ru in C5H5Ru, bonded to 5 C, and to O and 3 Ir of the surface; its sort is unchecked against measurements", "r²SCAN": 279.96, "RPBE": 279.91, "PBEsol": 279.89}, {"member": "EtCp", "note": "3d5/2 of Ru in C7H9Ru, bonded to 5 C, and to O and 3 Ir of the surface; its sort is unchecked against measurements", "r²SCAN": 279.98, "RPBE": 279.94, "PBEsol": 279.92}], "agreement": {"margin": 0.1, "all methods": {"on_each_member's_sign": {"agree": 2, "disagree": 0}, "on_each_pair's_order": {"agree": 0, "disagree": 0, "too_close_to_tell": 1}}, "RPBE against r²SCAN": {"on_each_member's_sign": {"agree": 2, "disagree": 0}, "on_each_pair's_order": {"agree": 0, "disagree": 0, "too_close_to_tell": 1}, "mean_difference": -0.045, "mean_absolute_difference_as_percent_of_the_mean_size": 0.0, "mean_absolute_difference_in_changes_between_members_as_percent_of_their_mean_size": null}, "PBEsol against r²SCAN": {"on_each_member's_sign": {"agree": 2, "disagree": 0}, "on_each_pair's_order": {"agree": 0, "disagree": 0, "too_close_to_tell": 1}, "mean_difference": -0.065, "mean_absolute_difference_as_percent_of_the_mean_size": 0.0, "mean_absolute_difference_in_changes_between_members_as_percent_of_their_mean_size": null}}}, {"quantity": "C 1s binding energy from the Fermi level, in eV", "methods_and_checks": ["Plane-wave PAW DFT in VASP 6.6.1, as the difference of total energies with and without a core hole, corrected on a surface for the hole's periodic images. Each functional takes the same structure, which r²SCAN+rVV10 in our DFT code relaxed, mostly from a learned potential's proposal. Each element's binding energies are tied to one measured line, so the functionals' agreement on their size shows little, and it's their changes between members that test them. The runs have a frozen core, and on our test molecules r²SCAN's 2p shifts of Al, Si, P and S were on average 6 to 7% larger than all-electron PySCF's, by up to 0.6 eV, and some metals' were off by as large a share or more. A small shift whose initial- and final-state parts nearly cancel can be off by a larger one. A member with unlike atoms of an element gives the sort that its note names. Unless the quantity names an element, that atom can be of another element from one member to the next, as the one that binds comes first. Outside metals each face has its own zero, its vacuum level, so a change of binding energy between faces includes that of their potentials, and spectra wouldn't show it as it stands. Members can differ in their site and coverage, and their own records have the known errors."], "members": [{"member": "Cp", "note": "1s of C in C5H5, bonded to H and 2 C, and to Ir of the surface; its sort is unchecked against measurements", "r²SCAN": 284.08, "RPBE": 284.13, "PBEsol": 284.22}, {"member": "EtCp", "note": "1s of C in C7H9, bonded to H and 2 C, and to Ir of the surface; its sort is unchecked against measurements", "r²SCAN": 283.65, "RPBE": 283.71, "PBEsol": 283.82}], "agreement": {"margin": 0.1, "all methods": {"on_each_member's_sign": {"agree": 2, "disagree": 0}, "on_each_pair's_order": {"agree": 1, "disagree": 0}}, "RPBE against r²SCAN": {"on_each_member's_sign": {"agree": 2, "disagree": 0}, "on_each_pair's_order": {"agree": 1, "disagree": 0}, "mean_difference": 0.055, "mean_absolute_difference_as_percent_of_the_mean_size": 0.0, "mean_absolute_difference_in_changes_between_members_as_percent_of_their_mean_size": 2.3}, "PBEsol against r²SCAN": {"on_each_member's_sign": {"agree": 2, "disagree": 0}, "on_each_pair's_order": {"agree": 1, "disagree": 0}, "mean_difference": 0.155, "mean_absolute_difference_as_percent_of_the_mean_size": 0.1, "mean_absolute_difference_in_changes_between_members_as_percent_of_their_mean_size": 7.0}}}, {"quantity": "shift from the substrate's own line, of a surface atom that the species has changed, in eV", "methods_and_checks": ["Plane-wave PAW DFT in VASP 6.6.1, as the difference of total energies with and without a core hole, corrected on a surface for the hole's periodic images. Each functional takes the same structure, which r²SCAN+rVV10 in our DFT code relaxed, mostly from a learned potential's proposal. Each element's binding energies are tied to one measured line, so the functionals' agreement on their size shows little, and it's their changes between members that test them. The runs have a frozen core, and on our test molecules r²SCAN's 2p shifts of Al, Si, P and S were on average 6 to 7% larger than all-electron PySCF's, by up to 0.6 eV, and some metals' were off by as large a share or more. A small shift whose initial- and final-state parts nearly cancel can be off by a larger one. A member with unlike atoms of an element gives the sort that its note names. Unless the quantity names an element, that atom can be of another element from one member to the next, as the one that binds comes first. Outside metals each face has its own zero, its vacuum level, so a change of binding energy between faces includes that of their potentials, and spectra wouldn't show it as it stands. Members can differ in their site and coverage, and their own records have the known errors."], "members": [{"member": "Cp", "note": "4f7/2 of surface Ir bonded to 9 Ir, and to C of the species; its sort is unchecked against measurements", "r²SCAN": -0.24, "RPBE": -0.24, "PBEsol": -0.24}, {"member": "EtCp", "note": "4f7/2 of surface Ir bonded to O and 9 Ir, and to C of the species; its sort is unchecked against measurements", "r²SCAN": -0.04, "RPBE": -0.06, "PBEsol": -0.06}], "agreement": {"margin": 0.1, "all methods": {"on_each_member's_sign": {"agree": 1, "disagree": 0, "too_close_to_tell": 1}, "on_each_pair's_order": {"agree": 1, "disagree": 0}}, "RPBE against r²SCAN": {"on_each_member's_sign": {"agree": 1, "disagree": 0, "too_close_to_tell": 1}, "on_each_pair's_order": {"agree": 1, "disagree": 0}, "mean_difference": -0.01, "mean_absolute_difference_as_percent_of_the_mean_size": 7.1, "mean_absolute_difference_in_changes_between_members_as_percent_of_their_mean_size": 10.0}, "PBEsol against r²SCAN": {"on_each_member's_sign": {"agree": 1, "disagree": 0, "too_close_to_tell": 1}, "on_each_pair's_order": {"agree": 1, "disagree": 0}, "mean_difference": -0.01, "mean_absolute_difference_as_percent_of_the_mean_size": 7.1, "mean_absolute_difference_in_changes_between_members_as_percent_of_their_mean_size": 10.0}}}]}